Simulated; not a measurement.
{"formula": "KInSe2", "space_group": "C2/c", "property": "Bader charges", "method": {"name": "r²SCAN+rVV10, with Bader's analysis of the density", "program": "our DFT code", "known_error": "In our tests on over 100 crystals, our DFT code's and VASP's mean charges of an element differed by 0.01 e in the median, and by about 0.3 e at most, in perchlorates, where our DFT code's match a calculation with all the electrons."}, "notes": ["A Bader charge is not an oxidation state: in a salt it's usually smaller, and in an alloy it also counts how the atoms share the space.", "Our own script averages the atoms' charges, and gives any maximum of the density on a bond between two like atoms of a non-metal or metalloid to those atoms.", "The remaining notes are on the crystal's structure and ground state.", "A real form can lie above another if it is made at high pressure or temperature. DFT can also misrank two forms, as r²SCAN puts rutile above anatase, and hcp Co above bcc.", "The gap in r²SCAN+rVV10 is typically 20 to 30% too narrow, by our tests."], "caution": "The crystal's structure or ground state is in some doubt; see the notes after the results.", "values": {"mean_charges_e": {"K": 0.83, "In": 1.13, "Se": -0.98}, "mean_basin_volumes_Å3": {"K": 22.5, "In": 20.6, "Se": 40.9}}, "structure": {"cell": {"a": 11.438, "b": 11.441, "c": 15.463, "beta": 98.7}, "sites": [["K", "8f", 0.0174, 0.1684, 0.3853], ["K", "8f", 0.232, 0.416, 0.1218], ["In", "8f", 0.1019, 0.1977, 0.6515], ["In", "8f", 0.146, 0.4461, 0.8425], ["Se", "4e", 0, 0.4131, 0.25], ["Se", "4e", 0, 0.9402, 0.25], ["Se", "8f", 0.0587, 0.3107, 0.9495], ["Se", "8f", 0.1989, 0.0599, 0.5505], ["Se", "8f", 0.238, 0.1737, 0.2596]], "relaxed_in": "r²SCAN+rVV10", "starting_structure": "a measured one from the Crystallography Open Database"}, "ground_state": {"method": "r²SCAN+rVV10", "program": "our DFT code", "energy_above_hull_meV_per_atom": 13, "magnetic_order": "none"}, "notes_on_the_results": {"notes": ["The remaining notes are on the crystal's structure and ground state.", "The crystal lies 13 meV per atom above another structure of this formula, one built by analogy with a form of KTlSe₂, in space group I4/mcm."]}, "run_times": {"this_property": ["Our DFT code, r²SCAN+rVV10 single point with Bader charges (32 atoms, 48 k-points): 44 s on 16 vCPUs (AMD EPYC)."]}}